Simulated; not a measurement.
{"formula": "CaCuSb", "space_group": "P-6m2", "property": "Bader charges", "method": {"name": "r²SCAN, with Bader's analysis of the density", "program": "our DFT code", "known_error": "In our tests on over 100 crystals, our DFT code's and VASP's mean charges of an element differed by 0.01 e in the median, and by about 0.3 e at most, in perchlorates, where our DFT code's match a calculation with all the electrons."}, "notes": ["A Bader charge is not an oxidation state: in a salt it's usually smaller, and in an alloy it also counts how the atoms share the space.", "Our own script averages the atoms' charges, and gives any maximum of the density on a bond between two like atoms of a non-metal or metalloid to those atoms.", "Electrons between the atoms, as in an electride, count as an atom's unless the density has a maximum there.", "The values leave out spin–orbit coupling."], "structure": {"cell": {"a": 4.413, "c": 12.551}, "sites": [["Ca", "1a", 0, 0, 0], ["Ca", "2g", 0, 0, 0.3351], ["Cu", "1d", "1/3", "2/3", 0.5], ["Cu", "2i", "2/3", "1/3", 0.1649], ["Sb", "1f", "2/3", "1/3", 0.5], ["Sb", "2h", "1/3", "2/3", 0.1714]], "relaxed_in": "r²SCAN", "starting_structure": "a calculated one from the Alexandria database"}, "values": {"mean_charges_e": {"Ca": 1.44, "Cu": -0.3, "Sb": -1.14}, "mean_basin_volumes_Å3": {"Ca": 14.6, "Cu": 19.7, "Sb": 36.2}}, "ground_state": {"method": "r²SCAN", "program": "our DFT code", "energy_above_hull_meV_per_atom": 18, "magnetic_order": "none"}, "notes_on_the_results": {"notes": ["The remaining notes are on the crystal's structure and ground state.", "The crystal lies 18 meV per atom above another structure of this formula, a measured one (COD 1540131) in space group P6_3/mmc."]}, "run_times": {"this_property": ["Our DFT code, r²SCAN single point with Bader charges (9 atoms, 484 k-points): 39 s on 4 vCPUs (Intel Xeon)."]}}